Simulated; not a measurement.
{"formula": "CuInSeS", "space_group": "Cc", "property": "point defect", "of": {"defect": "F on Se's site"}, "method": {"name": "r²SCAN supercell at one k-point, searched from several starting structures in PBEsol, corrected for its size, and set against HSE06's band edges", "program": "VASP 6.6.1, with our DFT code for the band edges and the permittivity, and pydefect 0.10.1 for the correction"}, "notes": ["Charges from +1 to −3 were calculated, in a supercell of 48 atoms whose images lie 10.6 Å apart. There, at one mean-value k-point, away from Γ, VASP relaxed 20 defect structures with PBEsol, and then, with r²SCAN, the best at each charge that the defect held. A relaxation stops, often at its first step in the second functional, once it is predicted to gain under 4 meV more in the first or 8 meV in the second, and that gain is counted. One that runs out of steps may have up to 50 meV left. The size correction (after Kumagai and Oba) uses a static permittivity of 11.5 to 12.0 by axis, from our DFT code's perturbation theory with r²SCAN. That functional gives this crystal a direct gap of only 0.25 eV, so the permittivity is a rough one, from a coarse k-mesh that avoids the points of high symmetry.", "F₂ is taken as no richer than at 1000 K and 1 bar, and all else is at 0 K.", "The remaining notes are on the crystal's structure and ground state.", "r²SCAN puts Cu's and Ag's filled d levels too high, so such a compound's gap is typically 0.6 to 1.1 eV too narrow, and can close."], "caution": "Some of these results are doubtful; see the notes after them.", "values": {"host_band_gap_eV": 1.0, "stable_charges": [1, 0], "transition_levels": [{"charges": "+1/0", "above_valence_band_eV": 0.99, "below_conduction_band_eV": 0.01, "kind": "shallow donor"}], "formation_energy_with_fermi_level_at_valence_band_top_eV": {"+1": 0.45, "0": 1.44, "-1": 2.54}, "formation_energy_with_fermi_level_in_mid_gap_eV": 0.95, "growth_for_these_energies": {"favours_the_defect": "most", "chemical_potentials_from_elements_at_0_K_eV": {"F": -3.58, "Se": -0.87}, "in_equilibrium_with": ["elemental Cu", "solid CuInSe₂ from the Materials Project", "solid InF₃ from the Materials Project", "solid InSe from the Materials Project"]}}, "structure": {"cell": {"a": 8.006, "b": 8.007, "c": 6.958, "beta": 125.06}, "sites": [["Cu", "4a", 0, 0.1088, 0], ["In", "4a", 0.0193, 0.3709, 0.4992], ["Se", "4a", 0.3713, 0.1419, 0.2489], ["S", "4a", 0.401, 0.3873, 0.7497]], "relaxed_in": "r²SCAN", "starting_structure": "a calculated one from the Open Quantum Materials Database"}, "ground_state": {"method": "r²SCAN", "program": "our DFT code", "energy_above_hull_meV_per_atom": 2, "magnetic_order": "none"}, "notes_on_the_results": {"notes": ["Aligned by the mean electrostatic potential, HSE06's valence-band top lies 0.63 eV below r²SCAN's, and its conduction-band bottom 0.11 eV above r²SCAN's, whose gap is 0.26 eV with the supercell's settings. Unless it is said below, a deep level stays put while those edges move, so its depth changes by that edge's shift.", "The level (+1/0) is shallow: no deeper state of its electron was found by a search that began in PBEsol, and a hydrogen-like model with a calculated band mass of 0.1 free-electron masses binds it by roughly 0.01 eV. No negative state was found to be stable in the gap (though the crossing (+1/−1) lies only 0.04 eV inside the conduction band).", "At a charge of +1, it has 2 In at 2.17 Å, where Se had 2 Cu at 2.45 Å and 2 In at 2.60 Å (of which 2 Cu are now 3.56 Å away), and lies 1.0 Å off the site.", "At a charge of −1 it or the atoms near it can rearrange, but the best such structure that was found misses being stable by 0.09 eV where it comes nearest: it has 1 In at 2.23 Å and 2 Cu at 2.27 to 2.38 Å, where Se had 2 Cu at 2.45 Å and 2 In at 2.60 Å (of which 1 In is now 3.11 Å away), and lies 0.9 Å off the site.", "These energies put the crystal 2 meV per atom above its competing phases of other formulas, which is within the functional's error, so it is taken as level with them, which narrows the chemical potentials' range or fixes them.", "With the Fermi level at the valence-band top, the formation energy is 4.49 eV at a charge of −2 and 6.45 eV at −3. By these runs those charges are never stable, and in a larger cell the defect may not keep them.", "With so narrow a gap in r²SCAN the bands are far from parabolic, so the band mass is rough, and so is a shallow level's depth. Only the nearest neighbours are listed, so longer bonds may be left out."], "on_the_method": {"known_error": "Twenty donors' levels were 0.15 eV from measured ones on average, but the seven deeper than 0.1 eV were 0.4 off and the worst 1.4; formation energies were 0.5 eV off for Schottky and Frenkel pairs, nearly all in halides, and a like calculation of neutral oxygen vacancies was 0.8 eV off."}}, "run_times": {"this_property": ["Our DFT code, r²SCAN single point (8 atoms, 60 k-points): 11 s on 4 vCPUs (AMD EPYC).", "Our DFT code, HSE06 single point with band energies (8 atoms, 75 k-points, bands at 1 k-point): 77 s on 16 vCPUs (AMD EPYC).", "Our DFT code, r²SCAN single point with band energies (8 atoms, 5×5×5 k-mesh, bands at 4 k-points): 16 s on 4 vCPUs (AMD EPYC).", "Our DFT code, r²SCAN DFPT permittivity and Born charges with their ground state (8 atoms, 48 k-points): 2.9 min on 16 vCPUs (AMD EPYC).", "Our DFT code, r²SCAN DFPT Γ-point phonons with their ground state (8 atoms, 48 k-points): 13 min on 16 vCPUs (AMD EPYC).", "pydefect, finite-size charge corrections, 23 runs: 2 to 4 s each on 4 vCPUs, summing to 52 s.", "Its runs, timed or not, include those on the perfect crystal, and any on an element, but not those behind its hull of competing phases."]}}